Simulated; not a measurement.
{"material": "amorphous SiO₂/largely crystalline HfO₂ with an oxide layer of 75% Sr and 25% Tc", "family": "dipole layers between amorphous silica and largely crystalline hafnia", "design": {"dopant": "Tc", "codopant": "Sr", "share": 75}, "added_cations_1e14_per_cm2": {"Sr": 5.44, "Tc": 1.81}, "method": "Learned potentials made this structure. NEP89 quenched the two films, and PET-MAD relaxed them, and then, with every mass set to 25 u, melted the middle of the stack at 5000 K, held it at 3200 K for 4.5 ps, cooled it to 1400 K in 9 ps and then to 100 K, and relaxed it. r²SCAN at 500 eV (PAW, Γ point, dipole correction) then relaxed it for up to 12 steps, towards 0.12 eV/Å. Atoms tagged 0 stayed where the potentials put them, and those tagged 2 moved as one body. The undoped stacks' and crystalline oxides' values were calculated beforehand in the DFT code, with the same PAW files. A threshold shift is the vacuum step of a blank, which is the same stack with a layer of HfO₂, less this stack's. In trials with Tc alone, no chain of bonds joined the silica to the hafnia in 8 of 11 cells. The shift of such a cell is that of two separate faces with the oxide between them, and not of a bonded gate stack.", "check_against_measurements": "This method missed its check: for six elements, differences between mean shifts were 0.32 V off, where 0.25 was allowed and predicting no change gives 0.44. That supports a large change's direction, and not its size. The other quantities are unchecked. Measured with Sr alone, in other stacks: the most negative of five caps of unknown dose (Kirsch et al., Applied Physics Letters, 2008), whose shifts were 0.25 to 0.6 V in size (Sivasubramani et al., VLSI Symposium 2007). No measured shift was compared for Tc.", "limits": "There is no silicon channel, gate metal or fixed charge, and the layer was put at the interface by hand. The potentials have no explicit long-range electrostatics. PET-MAD's energies favour large dipoles more than r²SCAN's do, so it probably exaggerates differences between layers. The slab's free faces can set its gap. The melt's height is fixed by an assumed volume for each oxide, which the added thickness mostly repeats.", "note": "This is one small glass. Its step scatters from glass to glass by 0.6 to 1.2 V, depending on the layer, so only the mean of many is a prediction. A state's shares are as the DFT code divides it among the atoms, and another division would give other shares.", "zero_of_the_shifts": "The blank only adds HfO₂ to HfO₂, which should shift nothing, yet its vacuum step lies 0.26 ± 0.05 V from that of the stack with no layer, for an unknown cause. So the zero of these shifts is unsure by about that much, and those from the blank were mostly more negative than the measured ones.", "threshold_shift_of_all_cells_V": {"mean": -0.883, "standard_error": 0.09, "cells": 110, "mean_from_the_stack_with_no_layer": -0.602}, "r2SCAN": {"vacuum_step_hafnia_less_silica_eV": -1.009, "slab_gap_eV": 1.369, "highest_filled_state_shares": {"O": 0.94, "Si": 0.0, "Hf": 0.06, "Tc": 0.0, "Sr": 0.0}, "lowest_empty_state_shares": {"O": 0.49, "Si": 0.0, "Hf": 0.01, "Tc": 0.5, "Sr": 0.0}, "threshold_shift_V": -0.617, "largest_force_left_eV_per_angstrom": 0.596, "dopants": {"Sr": {"effective_coordination_number": 5.49, "oxygen_bond_angstrom": 2.504, "share_of_its_oxygens_on_Si": 0.62, "share_of_its_oxygens_on_Hf": 0.42}, "Tc": {"effective_coordination_number": 4.07, "oxygen_bond_angstrom": 1.751, "share_of_its_oxygens_on_Si": 0.2, "share_of_its_oxygens_on_Hf": 0.5}}, "Si_O_Si_bridges": 39, "oxygens_on_one_Si": 18, "O_O_bonds": 0}, "structure_from_the_learned_potentials": {"cell_angstrom": [10.5, 10.5, 30.0], "elements": "O Si O O O O O O O O O O O Si Si Si O O Si Si O O O O Si Si O Si Si O Si O Si O O O O Si O Si Si O O O Si O O O O O Si O O O O O O O Si O Si O Si O O Si Si Si Si O O O O Hf O O O Hf O O O Hf O O Hf O O Hf Hf O O Hf O O O O Hf O O O O Hf Hf O Hf O Hf Hf O Hf O O O Hf O O Hf O O Hf O O O Hf Hf O Hf O O O O Hf Hf O O Hf O O O O O Hf O O Tc O O Sr Tc O Sr O Sr O Sr O O O Sr O O O Sr O O", "tags": "100110001110111100110010000011100110110001111101011010011110000111001100121121222111221122211111122121222221211212221121221121112212211221112221111111111111111111111", "positions_angstrom": [[4.316, 9.615, 10.993], [8.002, 7.991, 6.242], [7.133, 3.147, 7.613], [7.928, 6.563, 9.692], [1.031, 6.285, 10.696], [8.863, 3.274, 5.706], [6.727, 7.056, 5.856], [1.797, 2.548, 8.692], [10.109, 4.592, 12.404], [7.023, 3.075, 12.255], [2.766, 8.093, 9.737], [3.029, 1.208, 6.778], [10.325, 6.828, 14.792], [4.112, 0.16, 12.277], [3.176, 4.806, 12.242], [8.871, 3.47, 16.227], [7.755, 9.486, 5.581], [6.931, 1.698, 5.357], [6.012, 4.39, 12.209], [2.181, 5.536, 17.662], [6.109, 5.636, 7.989], [7.339, 0.576, 7.717], [10.497, 4.08, 9.838], [2.779, 5.827, 8.594], [5.842, 5.8, 6.402], [6.678, 1.872, 8.484], [9.803, 2.257, 8.161], [6.895, 0.259, 6.158], [4.286, 8.762, 9.642], [6.319, 5.377, 13.417], [0.557, 4.768, 11.172], [10.271, 7.116, 8.374], [10.006, 3.238, 6.843], [0.923, 5.447, 16.637], [4.467, 3.869, 12.352], [5.298, 10.439, 6.16], [6.116, 5.121, 10.7], [6.838, 1.587, 11.581], [10.113, 4.796, 7.289], [2.876, 5.554, 6.994], [8.895, 7.682, 9.032], [6.999, 1.958, 10.014], [8.283, 8.401, 12.838], [2.646, 0.762, 12.25], [8.846, 9.505, 11.85], [0.792, 0.743, 16.104], [8.03, 8.326, 7.827], [3.518, 6.005, 11.173], [1.516, 6.285, 6.409], [3.314, 10.087, 16.233], [3.757, 9.075, 14.948], [4.183, 9.732, 8.326], [5.372, 1.149, 12.066], [0.881, 2.665, 6.194], [4.234, 6.1, 6.271], [9.203, 8.816, 10.259], [4.782, 8.102, 15.65], [2.096, 4.288, 18.651], [2.501, 6.512, 10.023], [3.01, 3.944, 6.801], [10.464, 6.344, 6.95], [6.355, 4.455, 5.586], [4.367, 0.51, 7.364], [1.947, 3.954, 11.597], [0.19, 1.542, 10.6], [6.338, 6.202, 9.514], [2.219, 2.569, 7.113], [7.271, 3.165, 6.001], [0.31, 2.55, 9.41], [5.405, 7.582, 9.584], [9.401, 7.14, 5.944], [5.075, 1.674, 8.266], [8.223, 0.228, 16.134], [9.308, 10.015, 24.215], [7.66, 6.977, 20.853], [7.266, 9.791, 20.359], [5.808, 8.552, 22.822], [7.717, 3.02, 19.07], [2.308, 0.774, 22.635], [2.309, 3.3, 22.824], [7.558, 0.808, 24.591], [9.515, 5.854, 20.637], [4.35, 9.836, 13.664], [3.303, 5.947, 16.563], [7.557, 7.433, 23.112], [4.056, 6.059, 24.583], [9.649, 2.696, 15.104], [5.676, 0.671, 20.514], [2.308, 10.017, 24.217], [4.059, 8.867, 24.643], [9.306, 0.769, 22.632], [5.66, 5.921, 20.471], [7.487, 1.9, 20.93], [7.874, 7.532, 16.927], [2.03, 9.82, 18.412], [2.142, 6.812, 18.754], [7.609, 8.136, 18.937], [4.058, 0.809, 24.587], [2.308, 8.55, 22.825], [9.073, 3.997, 20.193], [5.809, 6.026, 22.63], [0.383, 3.189, 19.405], [4.058, 2.184, 23.116], [9.308, 3.295, 22.827], [5.808, 4.768, 24.212], [7.555, 3.619, 24.642], [4.056, 7.435, 23.114], [1.796, 6.505, 15.032], [7.557, 8.867, 24.639], [9.534, 6.435, 16.776], [0.287, 8.081, 17.039], [0.559, 3.616, 24.642], [7.545, 2.63, 16.919], [5.809, 10.018, 24.215], [9.31, 8.546, 22.824], [0.555, 6.057, 24.592], [9.174, 0.306, 20.48], [3.992, 7.192, 21.011], [9.311, 6.018, 22.631], [2.355, 0.579, 20.464], [2.302, 6.023, 22.633], [4.059, 3.618, 24.642], [4.1, 10.04, 20.021], [0.553, 8.432, 19.05], [0.558, 7.43, 23.117], [0.706, 2.006, 21.011], [2.52, 5.745, 20.571], [5.607, 0.918, 15.796], [0.559, 8.866, 24.643], [7.557, 6.06, 24.583], [0.55, 7.279, 20.91], [2.308, 4.767, 24.215], [7.557, 2.182, 23.117], [0.624, 9.945, 20.583], [4.018, 1.836, 21.035], [0.558, 2.181, 23.116], [5.808, 3.301, 22.821], [1.776, 1.649, 18.734], [6.242, 1.502, 18.657], [9.435, 6.768, 18.847], [5.811, 0.775, 22.635], [9.308, 4.766, 24.216], [0.556, 0.806, 24.587], [8.326, 4.981, 15.778], [2.162, 0.784, 17.087], [6.45, 9.682, 17.754], [0.766, 4.722, 20.733], [0.381, 2.137, 13.013], [6.796, 0.717, 16.936], [2.637, 5.423, 13.638], [4.067, 8.458, 18.112], [6.597, 4.571, 19.32], [8.574, 6.079, 13.257], [7.892, 0.378, 11.807], [9.939, 9.269, 14.897], [9.391, 1.64, 19.066], [4.113, 4.687, 20.481], [9.28, 9.371, 18.978], [5.929, 6.058, 15.874], [3.09, 2.107, 16.626], [9.544, 3.875, 17.709], [5.85, 7.154, 18.883], [1.3, 9.989, 10.722], [10.243, 10.043, 12.506], [2.307, 8.373, 14.601]]}, "structure_after_r2SCAN": {"cell_angstrom": [10.5, 10.5, 30.0], "elements": "O Si O O O O O O O O O O O Si Si Si O O Si Si O O O O Si Si O Si Si O Si O Si O O O O Si O Si Si O O O Si O O O O O Si O O O O O O O Si O Si O Si O O Si Si Si Si O O O O Hf O O O Hf O O O Hf O O Hf O O Hf Hf O O Hf O O O O Hf O O O O Hf Hf O Hf O Hf Hf O Hf O O O Hf O O Hf O O Hf O O O Hf Hf O Hf O O O O Hf Hf O O Hf O O O O O Hf O O Tc O O Sr Tc O Sr O Sr O Sr O O O Sr O O O Sr O O", "tags": "100110001110111100110010000011100110110001111101011010011110000111001100121121222111221122211111122121222221211212221121221121112212211221112221111111111111111111111", "positions_angstrom": [[4.559, 9.592, 10.925], [8.002, 7.991, 6.242], [7.133, 3.147, 7.613], [7.963, 6.55, 9.704], [1.131, 6.244, 10.738], [8.863, 3.274, 5.706], [6.727, 7.056, 5.856], [1.797, 2.548, 8.692], [10.331, 4.42, 12.425], [7.176, 3.051, 12.235], [2.852, 8.083, 9.779], [3.029, 1.208, 6.778], [10.56, 6.614, 14.533], [4.272, 0.153, 12.148], [3.325, 4.745, 12.141], [9.173, 3.238, 15.952], [7.755, 9.486, 5.581], [6.931, 1.698, 5.357], [6.141, 4.339, 12.153], [2.585, 5.263, 17.339], [6.109, 5.636, 7.989], [7.339, 0.576, 7.717], [10.53, 4.076, 9.832], [2.779, 5.827, 8.594], [5.842, 5.8, 6.402], [6.678, 1.872, 8.484], [9.803, 2.257, 8.161], [6.895, 0.259, 6.158], [4.371, 8.738, 9.609], [6.472, 5.358, 13.321], [0.703, 4.685, 11.154], [10.271, 7.116, 8.374], [10.006, 3.238, 6.843], [1.307, 5.153, 16.344], [4.61, 3.813, 12.302], [5.298, 10.439, 6.16], [6.205, 5.049, 10.643], [6.954, 1.581, 11.539], [10.113, 4.796, 7.289], [2.876, 5.554, 6.994], [8.895, 7.682, 9.032], [7.111, 1.961, 9.98], [8.363, 8.338, 12.781], [2.765, 0.642, 12.127], [8.905, 9.472, 11.814], [0.851, 0.109, 16.195], [8.03, 8.326, 7.827], [3.664, 5.969, 11.104], [1.516, 6.285, 6.409], [3.645, 9.958, 16.032], [4.087, 8.967, 14.693], [4.183, 9.732, 8.326], [5.443, 1.233, 11.927], [0.881, 2.665, 6.194], [4.234, 6.1, 6.271], [9.234, 8.812, 10.223], [5.124, 8.005, 15.382], [2.549, 3.985, 18.295], [2.581, 6.497, 10.033], [3.01, 3.944, 6.801], [10.464, 6.344, 6.95], [6.355, 4.455, 5.586], [4.367, 0.51, 7.364], [2.136, 3.884, 11.427], [0.218, 1.505, 10.566], [6.381, 6.172, 9.497], [2.219, 2.569, 7.113], [7.271, 3.165, 6.001], [0.314, 2.542, 9.398], [5.467, 7.55, 9.542], [9.401, 7.14, 5.944], [5.075, 1.674, 8.266], [8.363, 0.157, 15.665], [9.768, 9.731, 23.854], [8.095, 6.746, 20.507], [7.739, 9.545, 19.971], [6.267, 8.267, 22.46], [8.138, 2.782, 18.782], [2.767, 0.49, 22.274], [2.768, 3.016, 22.462], [8.018, 0.524, 24.229], [9.94, 5.609, 20.283], [4.656, 9.88, 13.523], [3.692, 5.805, 16.297], [8.017, 7.149, 22.75], [4.516, 5.775, 24.221], [10.001, 2.358, 14.962], [6.111, 0.381, 20.193], [2.768, 9.732, 23.855], [4.519, 8.583, 24.281], [9.766, 0.485, 22.271], [6.124, 5.706, 20.105], [7.953, 1.629, 20.583], [8.375, 7.39, 16.533], [2.427, 9.531, 18.212], [2.529, 6.502, 18.473], [8.058, 7.942, 18.566], [4.518, 0.525, 24.225], [2.768, 8.265, 22.463], [9.533, 3.726, 19.888], [6.268, 5.741, 22.268], [0.818, 2.958, 19.088], [4.517, 1.9, 22.754], [9.767, 3.01, 22.465], [6.268, 4.484, 23.85], [8.014, 3.335, 24.28], [4.516, 7.151, 22.752], [2.018, 6.521, 14.89], [8.016, 8.583, 24.277], [9.887, 6.057, 16.476], [0.871, 7.689, 16.684], [1.019, 3.332, 24.28], [7.85, 2.448, 16.651], [6.268, 9.734, 23.854], [9.769, 8.262, 22.462], [1.015, 5.773, 24.23], [9.647, 0.069, 20.103], [4.443, 6.92, 20.621], [9.771, 5.734, 22.269], [2.809, 0.25, 20.122], [2.762, 5.739, 22.271], [4.518, 3.334, 24.28], [4.566, 9.717, 19.746], [0.987, 8.153, 18.718], [1.017, 7.145, 22.755], [1.169, 1.732, 20.624], [2.996, 5.437, 20.234], [5.754, 0.9, 15.632], [1.018, 8.582, 24.282], [8.017, 5.776, 24.221], [0.964, 7.012, 20.568], [2.767, 4.483, 23.853], [8.016, 1.897, 22.755], [1.026, 9.677, 20.292], [4.456, 1.544, 20.662], [1.018, 1.897, 22.754], [6.267, 3.017, 22.46], [2.319, 1.423, 18.362], [6.61, 1.308, 18.382], [9.814, 6.548, 18.503], [6.27, 0.491, 22.273], [9.768, 4.482, 23.854], [1.015, 0.522, 24.226], [8.632, 4.717, 15.431], [2.38, 0.54, 16.76], [6.766, 9.493, 17.393], [1.204, 4.477, 20.382], [0.681, 1.999, 12.927], [7.035, 0.575, 16.637], [2.769, 5.353, 13.512], [4.434, 8.181, 17.836], [7.089, 4.376, 18.969], [8.738, 5.988, 13.002], [7.945, 0.327, 11.775], [9.928, 9.004, 14.774], [9.851, 1.424, 18.678], [4.61, 4.42, 20.094], [9.751, 9.157, 18.557], [6.227, 5.916, 15.706], [2.772, 1.915, 15.849], [9.863, 3.761, 17.388], [6.32, 6.91, 18.47], [1.315, 9.942, 10.615], [10.326, 9.964, 12.442], [2.654, 8.313, 14.299]]}, "run_times": ["melt and quench of 2 cells with the learned potential PET-MAD, 64 runs (165 atoms): 2,570 to 5,866 s each on 4 vCPUs (AMD EPYC, Intel Xeon).", "r²SCAN relaxation, 127 runs (165 atoms): 171 to 1,228 s each on 16 vCPUs (AMD EPYC, Intel Xeon).", "HSE06 single point, 4 runs (165 atoms): 699 to 2,235 s each on 16 vCPUs (AMD EPYC, Intel Xeon)."]}